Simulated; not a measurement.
{"formula": "Pd3TiSe4", "space_group": "P-43m", "property": "orbital make-up of the electronic states", "method": {"name": "r²SCAN+rVV10, with Löwdin's projections of the states", "program": "our DFT code", "known_error": "In our tests on 61 crystals, our DFT code and VASP agreed within 0.05 eV on a centre and 1 point on a share nine times in ten, but another choice of orbitals often changes a share by 10 to 60% of itself, and typically moves a centre by 0.1 eV, or by 0.3 for an early metal's d and 0.7 for a metal's p."}, "notes": ["Our DFT code projects the states on free atoms' orbitals, made orthogonal by Löwdin's method, and our own script averages over energy, so counts and shares are approximate.", "A shell's centre is the mean energy of the middle 80% of its filled states, over all its element's atoms, and its marks are the means around their 10% and 90% points. Its count includes its share of the bonds, so a formally empty shell has one too.", "Energies are from the Fermi level, and states are counted down to −12 eV, or −17 for Ti 3d and Se 4p. A shell may have gaps between its marks, so its centre is a mean and needn't be a level. Weight in a distant band can pull a mark far out, and the centre too.", "Densities of states are of both spins, and are converged to about 5%, except beside narrow peaks and in dips. Those at the Fermi level are averaged over about 0.1 eV, so beside a steep edge they take in its tail.", "The rest of the states lies in shells that aren't named, such as most elements' outer s, or in no orbital, as between the atoms. Most metals' empty p shells aren't projected on, so their neighbours' counts and shares take in part of that weight.", "These states are calculated without spin–orbit coupling, which would split Se 4p."], "structure": {"cell": {"a": 5.749}, "sites": [["Pd", "3c", 0, 0.5, 0.5], ["Ti", "1b", 0.5, 0.5, 0.5], ["Se", "4e", 0.253, 0.253, 0.253]], "relaxed_in": "r²SCAN+rVV10", "starting_structure": "a calculated one from the Alexandria database"}, "values": {"filled_shells": {"Pd 4d": {"electrons_per_atom": 9.0, "centre_eV": -3.15, "lower_mark_eV": -5.0, "upper_mark_eV": -1.2}, "Ti 3d": {"electrons_per_atom": 2.9, "centre_eV": -2.29, "lower_mark_eV": -6.5, "upper_mark_eV": -0.7}, "Se 4p": {"electrons_per_atom": 4.4, "centre_eV": -3.72, "lower_mark_eV": -5.3, "upper_mark_eV": -1.0}}, "states_at_the_fermi_level_per_eV_per_atom": 0.61, "mean_states_per_eV_per_atom_in_ranges_from_the_fermi_level": {"−1.5 to 0 eV": 0.8, "−0.3 to 0 eV": 0.46, "0 to 0.3 eV": 1.11, "0 to 1.5 eV": 0.33}, "shares_at_the_fermi_level_percent": {"Se 4p": 48, "Pd 4d": 39, "Ti 3d": 9, "the rest": 5}, "states_at_the_fermi_level_per_eV_per_atom_of_its_element": {"Pd 4d": 0.63, "Ti 3d": 0.42, "Se 4p": 0.58}}, "ground_state": {"method": "r²SCAN+rVV10", "program": "our DFT code", "energy_above_hull_meV_per_atom": 161, "magnetic_order": "none"}, "notes_on_the_results": {"notes": ["Within 1.5 eV of the Fermi level the density of states, per eV and atom and averaged over about 0.1 eV, is highest (1.84) at −1.35 eV. It stays above half of that from −1.78 to −1.07 eV, which reaches beyond those 1.5 eV. Within 1.5 eV of the Fermi level it is lowest (0.000) at +1.30 eV."]}, "run_times": {"this_property": ["Our DFT code, r²SCAN+rVV10 single point with density of states (8 atoms, 6×6×6 k-mesh, 12×12×12 k-mesh for the density of states): 32 s on 4 vCPUs (AMD EPYC)."]}}